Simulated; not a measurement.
{"formula": "Y2NiPdAl4", "space_group": "Amm2", "property": "Bader charges", "method": {"name": "r²SCAN, with Bader's analysis of the density", "program": "our DFT code", "known_error": "In our tests on over 100 crystals, our DFT code's and VASP's mean charges of an element differed by 0.01 e in the median, and by about 0.3 e at most, in perchlorates, where our DFT code's match a calculation with all the electrons."}, "notes": ["Sites are numbered by element in the order of the structure's list, and are given only where an element's atoms differ by 0.05 e or more.", "A Bader charge is not an oxidation state: in a salt it's usually smaller, and in an alloy it also counts how the atoms share the space.", "Our own script averages the atoms' charges, and gives any maximum of the density on a bond between two like atoms of a non-metal or metalloid to those atoms.", "Electrons between the atoms, as in an electride, count as an atom's unless the density has a maximum there."], "structure": {"cell": {"a": 6.92, "b": 4.129, "c": 10.339}, "sites": [["Y", "2a", 0, 0, 0], ["Y", "2b", 0.5, 0, 0.1246], ["Ni", "2a", 0, 0, 0.2745], ["Pd", "2b", 0.5, 0, 0.8467], ["Al", "4c", 0.1883, 0, 0.7168], ["Al", "4c", 0.2956, 0, 0.4038]], "relaxed_in": "r²SCAN", "starting_structure": "a calculated one from the Open Quantum Materials Database"}, "values": {"mean_charges_e": {"Y": 1.61, "Ni": -3.0, "Pd": -3.38, "Al": 0.79}, "charges_of_unlike_sites_e": {"Al1": 0.75, "Al2": 0.82}, "mean_basin_volumes_Å3": {"Y": 16.1, "Ni": 26.8, "Pd": 31.8, "Al": 14.2}}, "ground_state": {"method": "r²SCAN", "program": "our DFT code", "energy_above_hull_meV_per_atom": 9, "magnetic_order": "none"}, "run_times": {"this_property": ["Our DFT code, r²SCAN single point with Bader charges (8 atoms, 576 k-points): 31 s on 4 vCPUs (AMD EPYC)."]}}